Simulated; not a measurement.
{"formula": "AgIn2AsS2", "space_group": "I-4m2", "property": "infrared spectrum", "method": {"name": "r²SCAN+rVV10, from the harmonic vibrations at Γ and the Born charges, with the response to a field in r²SCAN", "program": "dft", "known_error": "In our tests of r²SCAN on 200 measured infrared and Raman lines of 41 crystals, half of the frequencies were within 1.6% and nine in ten within 7%, soft ones worst, but no intensity was compared with a measurement."}, "notes": ["By symmetry, the optical modes are 2A1, seen in Raman spectra alone; and 3B2 + 5E, seen in both Raman and infrared spectra.", "Only a few kinds of bond are examined in naming a mode's motion, so it may also stretch others.", "The lines are at their harmonic, transverse frequencies. Stability away from Γ wasn't calculated. Intensities are areas, averaged over directions and for a mole of the formula as it's written. A relative one has the largest as 100, and is null where symmetry forbids the line. Brackets give the direction of the field that is absorbed. Only the main shares of the kinetic energy are given.", "The remaining notes are on the crystal's structure and ground state.", "r²SCAN+rVV10 puts Cu's and Ag's filled d levels too high, so such a compound's gap is typically 0.6 to 1.1 eV too narrow, and can close."], "caution": "Some of these results are doubtful; see the notes after them.", "values": {"infrared_active_lines": 8, "strongest_line_cm-1": null}, "structure": {"cell": {"a": 4.153, "c": 17.762}, "sites": [["Ag", "2a", 0, 0, 0], ["In", "4e", 0, 0, 0.3378], ["As", "2c", 0, 0.5, 0.25], ["S", "4f", 0, 0.5, 0.5826]], "relaxed_in": "r²SCAN+rVV10", "starting_structure": "a calculated one, made by putting other elements into a structure from the Materials Project or the Crystallography Open Database and relaxing it with the learned potential PET-OMat"}, "ground_state": {"method": "r²SCAN+rVV10", "program": "dft", "energy_above_hull_meV_per_atom": 54, "magnetic_order": "none"}, "notes_on_the_results": {"notes": ["In r²SCAN+rVV10 the least direct gap is only 0.24 eV, under our limit of 0.3 eV, below which the response to a field may not be converged. So the spectrum's numbers are only as calculated, and none but the number of lines counts as a value.", "The second strongest line, at 202 cm⁻¹, is 91% as strong as the strongest, so a small error could make them change places.", "The Born charges, as means over directions and each element's atoms, are 1.31 for Ag, 2.67 for In, −2.05 for As and −2.30 for S. A line's dipole needn't follow from the mean Born charges, since their principal values run from −3.21 to −1.65 for S."]}, "run_times": {"this_property": ["r²SCAN+rVV10 finite-difference Γ-point phonons with their ground state (6 atoms, 243 k-points): 47 s on 16 vCPUs (AMD EPYC).", "r²SCAN DFPT permittivity and Born charges with their ground state (6 atoms, 243 k-points, 1,125-point k-mesh for the density and further k-points of its own for the field's response): 31 s on 16 vCPUs (AMD EPYC).", "Together these used 21 vCPU-minutes."]}}